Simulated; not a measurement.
{"step": "NH2NH* → NH2N* + H*", "face": "Ni(111)", "about": "Part of a network of reactions for the thermal atomic layer deposition of Ni on itself. The slab was cut from the crystal at rev-vdW-DF2's lattice (a = 3.497 Å), and is 6.1 Å thick, with its lowest 50% of atoms held. It's a magnet in rev-vdW-DF2, with up to 0.7 μB on an atom, and the learned potentials that proposed its structures take no spin. In rev-vdW-DF2's tests of this slab with Cl, CO and an adatom, a finer k-mesh than the energies' moved an energy of adsorption by up to 0.01 eV (0.8%), a wider cell (where the site was the same) by 0.007 eV (0.4%), and more held layers by 0.01 eV (0.6%), where the percentages are of those energies' mean size. r²SCAN+rVV10 makes the clean slab a stronger magnet than rev-vdW-DF2 does (0.81 μB an atom against 0.65), and can stand apart on it: counted from CH₄ and H₂, it puts a C atom 0.48 eV higher, against at most 0.13 on the pure metals without spin.", "method": "Plane-wave PAW DFT in our DFT code. rev-vdW-DF2 made the structures and vibrations, from starts that learned potentials proposed, and r²SCAN+rVV10, optB88-vdW and RPBE are single points on those structures. optB88-vdW is close kin to rev-vdW-DF2, so their agreement shows little, and RPBE has no dispersion, so it binds large fragments too weakly. A star marks what is adsorbed. Each fragment is alone in its cell on a clean face, where a film that grows is crowded and rough. Energies are electronic, with no zero-point energy unless they say so. The slab is Ni64, with its lowest 32 atoms held, in a cell of 0.85 nm² by 22.5 Å, with a dipole correction. Its k-mesh is 2×2 shifted for structures and 3×3 shifted for energies, which are extrapolated from a Gaussian smearing of 0.2 eV. Each energy had a search for lower electronic states. rev-vdW-DF2's also tested for a magnet, and the other methods have spin only where it found one. Wavenumbers are with the slab held still, so by the reduced mass the stretch of a bond to one of its atoms is too low, by up to about half where that atom is much the lighter. Reactants and products are each at their lowest found, and apart, from runs that aren't among those timed here. Atoms count as bonded within 1.22 times the sum of their covalent radii plus 0.1 Å, and hollows of different stacking aren't told apart.", "search": "The learned potential PET-MAD began 18 scans and 40 guesses with the bonds half made, and refined the lowest, which it also tried at 24 other places. Another learned potential climbed from 32 copies of the lowest tops. DFT tried 3 of the lowest paths, and a lower one may exist. Moves between sites and conformers are taken to be faster than the step. One calculator jumped between all these structures, which is the likely cause of any warning on its trajectory's energy.", "known_errors": ["Against 15 barriers of small molecules on Ru, Rh, Ir and NiAl, derived from measurements (three are those of functionals that match molecular beams, one of them RPBE), the mean absolute error was 0.41 eV (46% of the mean size) in rev-vdW-DF2, 0.50 (55%) in r²SCAN+rVV10, 0.35 (39%) in optB88-vdW and 0.16 (18%) in RPBE. On average rev-vdW-DF2 put the 7 from the gas 0.56 eV (77%) too low, the 5 splittings on the surface 0.29 eV (31%) too low and the 3 recombinations 0.28 eV (22%) too high. In rev-vdW-DF2, 29 differences between them of over 0.2 eV (0.87 on average) were 58% off, and 86% had the right sign. So rev-vdW-DF2 missed our pass mark (0.2 eV and 25%, with differences under 50% off and 85% right in sign). RPBE met it. Trends between faces are barely tested. No measured case had a halogen, a precursor or a large ligand, or was on Mo or a silicide.", "A random 162 steps were searched again on PET-MAD alone, about three times as hard and from another seed. In rev-vdW-DF2 its top was over 0.1 eV lower (about 14% of a typical barrier) in 24, and that much higher in 11. Only 10 of the lower ones were converged saddles that lead to the products, and those were at most 0.5 eV lower.", "As a test of the program alone, VASP made r²SCAN+rVV10 single points on the same structures for 1099 steps of smaller fragments without spin. Its barriers differed from our DFT code's by a mean 0.004 eV (0.6% of their mean size), and by at most 0.03."], "outcome": "The top is a saddle that was converged on DFT's forces, with a negative curvature along its mode. DFT relaxations from its two sides gave the structures before and after it. Those could stop at 0.05 eV/Å, so either may be a shelf and no true minimum.", "top_above_the_reactants_eV": {"rev-vdW-DF2": 1.15, "r²SCAN+rVV10": 1.34, "optB88-vdW": 1.21, "RPBE": 1.07, "range": "0.27 eV, 23% of their mean size (0.19 eV without RPBE)"}, "reaction_energy_eV": {"rev-vdW-DF2": -0.19, "r²SCAN+rVV10": 0.06, "optB88-vdW": -0.15, "RPBE": -0.2, "range": "0.26 eV, 173% of their mean size (0.25 eV without RPBE)", "signs": "differ"}, "rates": {"about": "By transition-state theory, at kT/h over the highest in free energy of the top and the two sides, with no tunnelling, diffusion or count of equivalent paths. Where two fragments meet, a constant is per site, and is to be multiplied by both coverages. The adsorbate's atoms vibrate harmonically on a rigid slab, with imaginary modes and those under 50 cm⁻¹ raised to that, which understates the entropy of what is loosely bound.", "°C": [200, 300, 400], "forward": {"rev-vdW-DF2_zero_point_change_to_the_top_eV": -0.24, "rev-vdW-DF2_prefactor_over_the_top_at_300_°C_per_s": "6.1e+13", "log10_rate_constant_per_s": {"rev-vdW-DF2": [3.9, 5.8, 7.1], "r²SCAN+rVV10": [1.9, 4.1, 5.6], "optB88-vdW": [3.3, 5.3, 6.7], "RPBE": [4.8, 6.5, 7.7], "range": [2.9, 2.4, 2.1], "range_without_RPBE": [2.0, 1.7, 1.5]}}, "backward": {"rev-vdW-DF2_zero_point_change_to_the_top_eV": -0.06, "rev-vdW-DF2_prefactor_over_the_top_at_300_°C_per_s": "1.0e+13", "log10_rate_constant_per_s": {"rev-vdW-DF2": [-0.8, 1.7, 3.4], "r²SCAN+rVV10": [-0.1, 2.2, 3.9], "optB88-vdW": [-0.9, 1.6, 3.4], "RPBE": [0.0, 2.3, 3.9], "range": [0.9, 0.7, 0.5], "range_without_RPBE": [0.8, 0.6, 0.5]}}}, "in_rev-vdW-DF2": {"apart": {"NH2NH*": "N to 2 Ni; N to 1 Ni", "H*": "H to 3 Ni", "NH2N*": "N to 3 Ni"}, "along_the_path": {"before": {"eV_against_the_top_on_the_structures_mesh": -0.57, "parting_N1–H2_Å": 1.02, "bonded": "N to 2 Ni"}, "top": {"eV_against_the_top_on_the_structures_mesh": 0.0, "parting_N1–H2_Å": 1.25, "bonded": "N to 3 Ni; H to 2 Ni"}, "after": {"eV_against_the_top_on_the_structures_mesh": -1.3, "parting_N1–H2_Å": 2.65, "bonded": "N to 3 Ni; H to 3 Ni"}}, "at_the_top": {"bonds_to_the_slab_Å": {"N1–Ni(s)": [1.91, 1.93, 1.93], "H2–Ni(s)": [1.81, 1.82]}, "own_bonds_Å": {"N1–H2": 1.25, "N1–N3": 1.4, "N3–H4": 1.02, "N3–H5": 1.02}, "bader_charge_e": -0.38, "bader_charges_e": {"N1": -0.68, "H2": 0.17, "N3": -0.62, "H4": 0.38, "H5": 0.38}, "work_function_eV": {"clean": 5.33, "with_it": 4.7}, "d_band_centre_of_the_bonded_atoms_when_clean_eV": -1.46, "moment_of_the_cell_μB": {"clean": 41.45, "with_it": 40.85}, "largest_move_of_a_slab_atom_Å": 0.14, "wavenumbers_cm-1": "777i 114 160 176 310 364 450 496 726 1091 1243 1344 1581 3341 3444", "structure_Å": "N1 0.00 0.00 1.31; H2 -0.01 1.25 1.15; N3 -0.01 -0.23 2.69; H4 0.84 -0.73 2.96; H5 -0.84 -0.75 2.95; Ni(s) -1.34 0.65 0.08; Ni(s) -0.01 -1.47 0.08; Ni(s) 1.33 0.65 0.08"}}, "run_times": ["a search for a fragment's poses with the learned potential PET-MAD (69 atoms): 148 s on 16 vCPUs (AMD EPYC).", "a search for a step's saddles with the learned potential PET-MAD (69 atoms): 544 s on 16 vCPUs (AMD EPYC).", "rev-vdW-DF2 search for a saddle and its ends in our DFT code, with the learned potential PET-MAD choosing the steps (69 atoms): 1,073 s on 16 vCPUs (Intel Xeon).", "rev-vdW-DF2 relaxation of a slab in our DFT code (64 atoms): 78 s on 16 vCPUs (AMD EPYC).", "rev-vdW-DF2 single point on a slab in our DFT code, with a search for lower electronic states, 3 runs (64 to 69 atoms): 145 to 216 s each on 16 vCPUs (AMD EPYC, Intel Xeon).", "r²SCAN+rVV10 single point on a slab in our DFT code, with a search for lower electronic states, 2 runs (64 to 69 atoms): 550 to 822 s each on 16 vCPUs (Intel Xeon).", "optB88-vdW single point on a slab in our DFT code, with a search for lower electronic states, 2 runs (64 to 69 atoms): 158 to 386 s each on 16 vCPUs (AMD EPYC, Intel Xeon).", "RPBE single point on a slab in our DFT code, with a search for lower electronic states, 2 runs (64 to 69 atoms): 108 to 316 s each on 16 vCPUs (AMD EPYC, Intel Xeon).", "searches for saddles and their ends with a learned potential, and not DFT (69 atoms): 15 s on one shared H100.", "rev-vdW-DF2 force constants of an adsorbate by finite differences in our DFT code (69 atoms): 688 s on 16 vCPUs (Intel Xeon)."]}